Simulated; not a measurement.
{"property": "formation energy and charge levels of a defect in a 2D semiconductor or insulator", "host": "monolayer MoSe₂ (2H)", "formula": "MoSe2", "defect": "an adatom of Sn", "symbol": "Sn_ad", "series": ["Adatoms on monolayer MoSe₂, with what is put in changing", "Monolayers with Sn as an adatom, with the host changing"], "method": "Plane-wave PAW DFT in our DFT code, on a free-standing monolayer that repeats only in its plane, with no symmetry and no vibrations. r²SCAN+rVV10 made 93 rough relaxations in a cell of 48 sites at one k-point, from different sites, remade bonds, random moves and net spins, and from the lowest neutral shapes among 120 relaxations in the learned potential PET-MAD and in another. r²SCAN+rVV10 relaxed the lowest few at each charge in the main cell of 108 sites at Γ, and HSE06, which has no dispersion here, relaxed the lowest few of those, and each charge's shape at the next. r²SCAN+rVV10 also tried HSE06's lowest. rev-vdW-DF2 relaxed only r²SCAN+rVV10's lowest, or failing that HSE06's. Each of these three functionals has its own lattice, which is held. Forces were brought under 0.025 eV/Å. The charges from −2 to +2 were tried. The screened hybrid is a single point on HSE06's structure. It is r²SCAN with a share of exact exchange that follows the sheet's calculated screening, from 6% at short range to 100% at long range. Spin–orbit coupling is only in the values that name it, which are single points with any moment along the normal. Each listed charge's lowest state in the main cell was tested by our DFT code's search for lower electronic states. A charged cell is corrected to a lone defect by our own form of the dielectric-slab correction (after Komsa and others, Phys. Rev. X 4, 031044), with r²SCAN+rVV10's static polarisabilities and the far atoms' potentials.", "lab_check_and_known_error": "This kind missed its lab check for levels, sites and ionisation energies, and passed it for the type of doping. The levels were measured by tunnelling in Mo and W dichalcogenides on substrates, while these sheets are free, and are themselves uncertain by 0.1 to 0.35 eV. With spin–orbit shifts added, HSE06's one-electron levels missed 21 measured depths by 0.30 eV on average (14% of the gap, against a mark of 10%), mostly by being shallower, and ordered 87% of clearly different pairs rightly. Its charge transition levels missed 12 by 0.29 eV (15%), the screened hybrid's by 0.27 (14%), and both ordered only 55% rightly. HSE06 had the measured type of doping in 24 of 26 cases, and the site, shape or spin in 10 of 14, some of them measured on thicker crystals, and two hosts' ionisation energies missed by 3% on average. Before doubtful measurements were set aside those were 25 of 29, 10 of 15 and, for three hosts, 6%. No formation energy was checked against a measurement. In r²SCAN+rVV10, and mostly in Mo and W dichalcogenides, a cell about twice as large moved formation energies and levels by 0.02 eV on average (under 1% of the mean energy or gap), though a shallow carrier's can move by 0.2. In that functional VASP repeated 49 formation energies to 0.02 eV on average (0.7% of their mean size), and 99 levels to under 0.01 eV (0.3% of the gap). In 59 cases from across this kind, a search with three times the starts found an HSE06 state that was over 0.1 eV lower (4% of a typical gap) at 10 of 195 charges, by up to 0.85 eV, though at none in a Mo or W dichalcogenide.", "definitions": "A defect counts as named while its guests stay near their sites and no other atom leaves its own by most of a bond. Other defects of the same atoms, such as swaps, weren't searched in full. Charge transition levels are thermodynamic, between the lowest shapes and spins found at each charge, and include the weakly screened energy of charging a sheet in vacuum. Of the band gaps, only the screened hybrid's and G₀W₀'s have that energy too, so a level just beyond another method's edge (a negative depth) can be inside a free sheet's gap. The screened hybrid's depths can be a few tenths of an eV too large, as its gap is mostly wider than G₀W₀'s and lacks spin–orbit coupling. A substrate or a dielectric would narrow the gap, and make donors and acceptors shallower. A carrier spreads over the cell if its mean weight on the outer half of the atoms is over 60% of that on all. A charge that is only such a carrier isn't counted, and a method that doesn't hold a charge has no value for its levels. A defect that is positive at mid-gap acts as a donor, and one that is negative as an acceptor, while a neutral one may still be a deep trap. There two charges are given where a level lies within 0.1 eV, and a neutral defect's spread carrier counts as given up. The screening length is 2π times the in-plane polarisability. One-electron levels are Kohn–Sham eigenvalues above that method's valence band, aligned by the far atoms with no charge correction. They're among the ten bands on either side of the last filled one, less those that spread over the cell. Without spin or spin–orbit coupling each holds two electrons. HSE06's solid reservoirs have r²SCAN+rVV10's cells, which are scaled to its own minimum unless they hold layers, chains or molecules. In a limit that is rich in one of the host's elements, the monolayer sets the other's, and no further compound is considered. A method in which the monolayer is unstable against its elements has no such limits. Heights count from the bent sheet, and nearest atoms are in Å from the defect's middle, with z along the normal. Moments are Hirshfeld's. A small v is a vacancy.", "notes": ["At the charge -1, r²SCAN+rVV10 didn't hold a further electron at the defect.", "In r²SCAN+rVV10 the level to the charge -2 lies well inside the conduction band, and isn't listed.", "In HSE06 the charge +2 is stable over less than 0.15 eV, which is within the method's error."], "host_values": {"lattice_constants_Å": {"HSE06": [3.281], "r²SCAN+rVV10": [3.304], "rev-vdW-DF2": [3.304]}, "bonds_in_HSE06_Å": {"Mo–Se": [2.51]}, "band_gap_eV": {"HSE06": 1.98, "screened hybrid": 2.44, "r²SCAN+rVV10": 1.57, "rev-vdW-DF2": 1.49, "r²SCAN+rVV10 with spin–orbit coupling": 1.46, "G₀W₀ from r²SCAN, on HSE06's structure": 2.18}, "valence_band_from_the_vacuum_eV": {"HSE06": -5.72, "screened hybrid": -5.99, "r²SCAN+rVV10": -5.58, "rev-vdW-DF2": -5.53, "r²SCAN+rVV10 with spin–orbit coupling": -5.48}, "static_screening_length_in_r²SCAN+rVV10_Å": 49.5, "carriers_trapped_by_the_perfect_sheet": {"about": "In the same cells and methods, the sheet with no defect was searched for a pair of holes or of electrons that traps itself, from joined atoms and broken bonds, and in HSE06 for a single carrier, from a few distortions. A positive depth means that they are lower trapped than in the band, and a negative one that the state is metastable. No barrier to trapping was calculated, and none of this was checked against a measurement.", "states": [{"carriers": "an electron", "structure_in_HSE06": "No bond is made or broken. The largest moment is 0.53 μB, on Mo.", "transition": "(0/-1)", "below_the_conduction_band_eV": {"HSE06": -0.29, "screened hybrid": -0.07}}]}, "formation_energy_eV_per_formula_unit": {"HSE06": -2.31, "r²SCAN+rVV10": -2.05, "rev-vdW-DF2": -1.85}}, "formation_energy_when_neutral_eV": {"from α-Sn": {"HSE06": 2.43, "r²SCAN+rVV10": 2.34, "rev-vdW-DF2": 2.17}}, "energy_released_as_the_free_neutral_atom_joins_the_sheet_eV": {"HSE06": 0.73, "r²SCAN+rVV10": 1.12, "rev-vdW-DF2": 1.12}, "charge_with_the_Fermi_level_at_mid_gap": {"HSE06": "+1 or 0", "screened hybrid": "0", "r²SCAN+rVV10": "+1 or 0", "rev-vdW-DF2": "0"}, "charges_stable_within_the_gap": {"HSE06": [2, 1, 0], "screened hybrid": [2, 1, 0]}, "charge_transition_levels": [{"transition": "(+2/+1)", "from_the_vacuum_eV": {"HSE06": -5.71, "screened hybrid": -5.76, "r²SCAN+rVV10": -5.74, "rev-vdW-DF2": -5.76, "r²SCAN+rVV10 with spin–orbit coupling": -5.75}, "above_the_valence_band_eV": {"HSE06": 0.01, "screened hybrid": 0.22, "r²SCAN+rVV10": -0.16, "rev-vdW-DF2": -0.23, "r²SCAN+rVV10 with spin–orbit coupling": -0.27}, "below_the_conduction_band_eV": {"HSE06": 1.96, "screened hybrid": 2.21, "r²SCAN+rVV10": 1.73, "rev-vdW-DF2": 1.72, "r²SCAN+rVV10 with spin–orbit coupling": 1.74}}, {"transition": "(+1/0)", "from_the_vacuum_eV": {"HSE06": -4.79, "screened hybrid": -4.88, "r²SCAN+rVV10": -4.87, "rev-vdW-DF2": -4.91, "r²SCAN+rVV10 with spin–orbit coupling": -4.87}, "above_the_valence_band_eV": {"HSE06": 0.93, "screened hybrid": 1.11, "r²SCAN+rVV10": 0.71, "rev-vdW-DF2": 0.62, "r²SCAN+rVV10 with spin–orbit coupling": 0.61}, "below_the_conduction_band_eV": {"HSE06": 1.05, "screened hybrid": 1.33, "r²SCAN+rVV10": 0.86, "rev-vdW-DF2": 0.87, "r²SCAN+rVV10 with spin–orbit coupling": 0.85}}], "agreement_of_the_methods": "HSE06, r²SCAN+rVV10 and rev-vdW-DF2 agree on the sign of the formation energy from the elements, and span 0.26 eV, or 11% of the largest. HSE06, screened hybrid, r²SCAN+rVV10 and rev-vdW-DF2 agree on its charge at mid-gap, though a level lies close to there. From the vacuum, the 4 functionals' (+2/+1) levels span 0.05 eV, or 3% of HSE06's gap. From the vacuum, the 4 functionals' (+1/0) levels span 0.12 eV, or 6% of HSE06's gap.", "states": [{"charge": 2, "method": "HSE06", "net_spin_μB": 0, "structure": "One Sn lies 1.85 Å beyond the sheet's outer plane of atoms, in line with a site of Mo along the normal, with 3 Se at 2.73 Å and 1 Mo at 3.42 Å.", "Bader_charges_e": ["Sn +1.09"], "one_electron_levels_in_the_gap_eV": {"HSE06": ["1.51 (×2): empty, 37% on Mo, 33% on Sn, 30% on Se", "1.72: empty, 67% on Mo, 21% on Se, 12% on Sn"], "r²SCAN+rVV10 with spin–orbit coupling": ["0.95 (×2): empty", "1.12 (×2): empty", "1.23 (×2): empty"]}, "charge_correction_eV": 3.24, "nearest_atoms": ["Sn 0.00 0.00 3.59", "Se 0.00 2.01 1.75", "Se 1.74 -1.01 1.75", "Se -1.74 -1.01 1.75", "Mo 0.00 0.00 0.17"]}, {"charge": 1, "method": "HSE06", "net_spin_μB": 1, "structure": "One Sn lies 2.24 Å beyond the sheet's outer plane of atoms, bridging two atoms, with 2 Se at 2.79 Å.", "largest_moments_μB": ["Sn 0.72", "Mo 0.05"], "Bader_charges_e": ["Sn +0.70"], "one_electron_levels_in_the_gap_eV": {"HSE06": ["0.41: up, filled, 63% on Sn, 19% on Se, 17% on Mo", "1.63: up, empty, 45% on Mo, 28% on Se, 27% on Sn", "1.85: up, empty, 37% on Sn, 35% on Mo, 28% on Se", "1.72: down, empty, 39% on Mo, 31% on Se, 29% on Sn", "1.79: down, empty, 49% on Mo, 26% on Se, 26% on Sn", "1.97: down, empty, 42% on Mo, 32% on Se, 26% on Sn"], "r²SCAN+rVV10 with spin–orbit coupling": ["0.32: filled", "1.13: empty", "1.25: empty", "1.32: empty", "1.40: empty"]}, "charge_correction_eV": 0.86, "nearest_atoms": ["Sn 0.00 0.00 3.92", "Se 1.65 -0.14 1.67", "Se -1.65 -0.14 1.67", "Se 0.00 2.75 1.67", "Se 0.00 -3.00 1.68"]}, {"charge": 0, "method": "HSE06", "net_spin_μB": 2, "structure": "One Sn lies 2.65 Å beyond the sheet's outer plane of atoms, in line with a site of Se along the normal, with 1 Se at 2.68 Å.", "largest_moments_μB": ["Sn 1.41", "Mo 0.14", "Mo 0.14", "Mo 0.14", "Se 0.07"], "Bader_charges_e": ["Sn +0.23"], "one_electron_levels_in_the_gap_eV": {"HSE06": ["0.96 (×2): up, filled, 68% on Sn, 17% on Se, 15% on Mo"], "r²SCAN+rVV10 with spin–orbit coupling": ["0.63: filled", "0.86: filled"]}, "nearest_atoms": ["Sn 0.00 0.00 4.30", "Se 0.00 0.00 1.62", "Se -1.64 -2.84 1.65", "Se -3.28 0.01 1.65", "Se 1.64 -2.84 1.65", "Se -1.64 2.85 1.65", "Se 3.29 0.01 1.65", "Se 1.65 2.85 1.65"]}], "lowest_neutral_shapes_of_the_search": [{"method": "r²SCAN+rVV10, roughly, in the small cell", "above_the_lowest_eV": 0.0, "net_spin_μB": 2, "structure": "One Sn lies 2.62 Å beyond the sheet's outer plane of atoms, in line with a site of Se along the normal, with 1 Se at 2.65 Å."}, {"method": "r²SCAN+rVV10, roughly, in the small cell", "above_the_lowest_eV": 0.26, "net_spin_μB": 0, "structure": "One Sn lies 2.17 Å beyond the sheet's outer plane of atoms, bridging two atoms, with 2 Se at 2.71 Å."}], "run_times": ["r²SCAN+rVV10 single point in our DFT code (48 atoms): 16 s on 4 vCPUs (AMD EPYC).", "r²SCAN+rVV10 rough relaxations of the search, up to eight in turn, in our DFT code, 20 runs (49 atoms): 127 to 3,103 s each on 4 vCPUs (AMD EPYC, Intel Xeon).", "relaxations with a learned potential, and not DFT (49 atoms): 8 s on one shared H100.", "relaxations with the learned potential PET-MAD, and not DFT (49 atoms): 79 s on 16 vCPUs (AMD EPYC).", "r²SCAN+rVV10 single point in our DFT code, 5 runs (108 to 109 atoms): 37 to 155 s each on 16 vCPUs (AMD EPYC, Intel Xeon).", "r²SCAN+rVV10 relaxation in our DFT code, 10 runs (109 atoms): 61 to 529 s each on 16 vCPUs (AMD EPYC, Intel Xeon).", "HSE06 single point in our DFT code (108 atoms): 18 s on one H200.", "HSE06 relaxation in our DFT code, 5 runs (109 atoms): 11 to 30 s each on one H200.", "HSE06 relaxation in our DFT code, 2 runs (109 atoms): 479 to 500 s each on 16 vCPUs (Intel Xeon).", "HSE06 search for a lower electronic state in our DFT code, 3 runs (109 atoms): 36 to 46 s each on one H200.", "r²SCAN+rVV10 search for a lower electronic state in our DFT code, 4 runs (109 atoms): 161 to 3,198 s each on 16 vCPUs (AMD EPYC, Intel Xeon).", "screened hybrid single point in our DFT code (108 atoms): 23 s on one H200.", "screened hybrid single point with a search for a lower electronic state in our DFT code, 3 runs (109 atoms): 37 to 92 s each on one H200.", "rev-vdW-DF2 single point in our DFT code (108 atoms): 30 s on 16 vCPUs (AMD EPYC).", "rev-vdW-DF2 relaxation with a search for a lower electronic state in our DFT code, 3 runs (109 atoms): 87 to 188 s each on 16 vCPUs (AMD EPYC, Intel Xeon).", "r²SCAN+rVV10 spin–orbit single point in our DFT code (108 atoms): 14 s on one H200.", "r²SCAN+rVV10 spin–orbit single point with a search for a lower electronic state in our DFT code, 3 runs (109 atoms): 18 to 37 s each on one H200."]}